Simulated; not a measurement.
{"formula": "C2H8B2F6LiNO", "space_group": "Cmcm", "property": "electronic permittivity and Born charges", "method": {"name": "HSE06 perturbation theory, with the ions held, on the structure from r²SCAN+rVV10", "program": "dft", "known_error": "In our tests of HSE06 on 19 crystals without moments, the electronic permittivity was typically 2% from the measured one, and at worst 35% too low, but no tested crystal was molecular or hydrogen-bonded."}, "notes": ["The indices and the reflectance, at normal incidence, hold well below the gap and above the vibrations, and the polarisability is by Clausius and Mossotti's relation. A single permittivity is a mean over directions, and the single index and the reflectance follow from the mean electronic permittivity. The principal indices are listed lowest first, and the birefringence is their spread.", "Tensors have x along a and y in the plane of a and b, and a Born tensor is that of the atom at its site's listed position, with a row for each direction of the field. An element's sites are numbered in the structure's order.", "The structure's stability wasn't tested in HSE06.", "The remaining notes are on the crystal's structure and ground state.", "The gap in r²SCAN+rVV10 is typically 20 to 30% too narrow, by our tests."], "values": {"electronic_permittivity": 1.94, "refractive_index": 1.39, "principal_refractive_indices": [1.388, 1.391, 1.397], "birefringence": 0.008, "reflectance_below_the_gap": 0.027, "electronic_polarisability_Å3_per_formula_unit": 10.7, "electronic_permittivity_tensor": [[1.93, 0, 0], [0, 1.93, 0], [0, 0, 1.95]], "born_charges_e": [{"site": "Li", "mean": 1.11, "tensor": [[0.92, 0, 0], [0, 1.26, 0.05], [0, 0.15, 1.14]]}, {"site": "B", "mean": 2.14, "tensor": [[2.24, -0.03, 0], [-0.12, 2.13, 0], [0, 0, 2.05]]}, {"site": "C", "mean": 0.24, "tensor": [[0.13, 0, 0], [0, 0.23, -0.19], [0, -0.2, 0.35]]}, {"site": "O", "mean": -0.9, "tensor": [[-0.89, 0, 0], [0, -0.78, 0], [0, 0, -1.02]]}, {"site": "N", "mean": -0.94, "tensor": [[-1.12, 0, 0], [0, -0.97, 0], [0, 0, -0.74]]}, {"site": "H1", "mean": 0.06, "tensor": [[0.16, 0, 0], [0, 0.04, 0.01], [0, 0.04, -0.02]]}, {"site": "H2", "mean": 0.52, "tensor": [[0.66, -0.25, 0], [-0.21, 0.43, 0], [0, 0, 0.48]]}, {"site": "H3", "mean": 0.04, "tensor": [[0.03, -0.08, -0.06], [-0.11, 0.04, -0.01], [-0.01, 0.04, 0.06]]}, {"site": "F1", "mean": -0.92, "tensor": [[-1.36, 0.44, 0], [0.4, -0.83, 0], [0, 0, -0.57]]}, {"site": "F2", "mean": -0.88, "tensor": [[-0.68, 0, 0.02], [0.02, -0.92, -0.37], [0.04, -0.4, -1.06]]}]}, "structure": {"cell": {"a": 8.963, "b": 11.374, "c": 7.402}, "sites": [["Li", "4a", 0, 0, 0], ["B", "8g", 0.1478, 0.1831, 0.25], ["C", "8f", 0, 0.3382, 0.087], ["O", "4c", 0, 0.9167, 0.25], ["N", "4c", 0, 0.2607, 0.25], ["H", "8f", 0, 0.2845, 0.5342], ["H", "8g", 0.0859, 0.8648, 0.25], ["H", "16h", 0.0998, 0.3928, 0.0886], ["F", "8g", 0.2286, 0.7571, 0.25], ["F", "16h", 0.1508, 0.1126, 0.0953]], "relaxed_in": "r²SCAN+rVV10", "starting_structure": "a measured one from the Crystallography Open Database"}, "ground_state": {"method": "r²SCAN+rVV10", "program": "dft", "energy_above_hull_meV_per_atom": 86, "magnetic_order": "none"}, "run_times": {"this_property": ["HSE06 single point (42 atoms, 8 k-points): 17 s on 16 vCPUs (Intel Xeon).", "HSE06 DFPT permittivity and Born charges with their ground state (42 atoms, 8 k-points, further k-points of its own for the field's response): 86 s on 16 vCPUs (Intel Xeon).", "Together these used 27 vCPU-minutes."]}}